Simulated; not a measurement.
{"material": "amorphous SiO₂/largely crystalline HfO₂ with an oxide layer of 75% Tl and 25% Ti", "family": "dipole layers between amorphous silica and largely crystalline hafnia", "design": {"dopant": "Tl", "codopant": "Ti", "share": 25}, "added_cations_1e14_per_cm2": {"Ti": 1.81, "Tl": 5.44}, "method": "Learned potentials made this structure. NEP89 quenched the two films, and PET-MAD relaxed them, and then, with every mass set to 25 u, melted the middle of the stack at 5000 K, held it at 3200 K for 4.5 ps, cooled it to 1400 K in 9 ps and then to 100 K, and relaxed it. r²SCAN at 500 eV (PAW, Γ point, dipole correction) then relaxed it for up to 12 steps, towards 0.12 eV/Å. Atoms tagged 0 stayed where the potentials put them, and those tagged 2 moved as one body. The undoped stacks' and crystalline oxides' values were calculated beforehand in the DFT code, with the same PAW files. A threshold shift is the vacuum step of a blank, which is the same stack with a layer of HfO₂, less this stack's.", "check_against_measurements": "This method missed its check: for six elements, differences between mean shifts were 0.32 V off, where 0.25 was allowed and predicting no change gives 0.44. That supports a large change's direction, and not its size. The other quantities are unchecked. Measured with Ti alone, in other stacks: about +0.25 V for 1 nm of its oxide (Maeng et al., Applied Physics Letters 96, 082905, 2010). No measured shift was compared for Tl.", "limits": "There is no silicon channel, gate metal or fixed charge, and the layer was put at the interface by hand. The potentials have no explicit long-range electrostatics. PET-MAD's energies favour large dipoles more than r²SCAN's do, so it probably exaggerates differences between layers. The slab's free faces can set its gap. The melt's height is fixed by an assumed volume for each oxide, which the added thickness mostly repeats.", "note": "This is one small glass. Its step scatters from glass to glass by 0.6 to 1.2 V, depending on the layer, so only the mean of many is a prediction. A state's shares are as the DFT code divides it among the atoms, and another division would give other shares.", "zero_of_the_shifts": "The blank only adds HfO₂ to HfO₂, which should shift nothing, yet its vacuum step lies 0.26 ± 0.05 V from that of the stack with no layer, for an unknown cause. So the zero of these shifts is unsure by about that much, and those from the blank were mostly more negative than the measured ones.", "threshold_shift_of_all_cells_V": {"mean": -0.962, "standard_error": 0.072, "cells": 125, "mean_from_the_stack_with_no_layer": -0.69}, "r2SCAN": {"vacuum_step_hafnia_less_silica_eV": -0.391, "slab_gap_eV": 2.389, "highest_filled_state_shares": {"Si": 0.0, "O": 0.59, "Hf": 0.08, "Ti": 0.0, "Tl": 0.33}, "lowest_empty_state_shares": {"Si": 0.01, "O": 0.32, "Hf": 0.05, "Ti": 0.09, "Tl": 0.52}, "threshold_shift_V": -2.011, "largest_force_left_eV_per_angstrom": 0.669, "dopants": {"Ti": {"effective_coordination_number": 4.4, "oxygen_bond_angstrom": 1.876, "share_of_its_oxygens_on_Si": 0.33, "share_of_its_oxygens_on_Hf": 0.56}, "Tl": {"effective_coordination_number": 3.65, "oxygen_bond_angstrom": 2.599, "share_of_its_oxygens_on_Si": 0.32, "share_of_its_oxygens_on_Hf": 0.68}}, "Si_O_Si_bridges": 46, "oxygens_on_one_Si": 4, "O_O_bonds": 0}, "structure_from_the_learned_potentials": {"cell_angstrom": [10.5, 10.5, 29.0], "elements": "Si O O O O O Si Si Si O O Si O O O O Si O Si O O Si Si O O O Si O O Si O O Si Si O Si O Si O O Si Si Si O O O O O Si O O O O O O O O O Si O O O Si O Si O Si O O O Si O Hf Hf Hf O O O O O O O O O O O O Hf Hf Hf O O Hf Hf Hf O Hf Hf O Hf Hf O O O O O Hf O O O Hf Hf O Hf O O O Hf O Hf O O O O O O O O Hf O O O O O O Hf Hf Hf O Hf O O O O O O O Ti Tl O Tl O Tl Ti Tl O Tl O Tl", "tags": "111000101110100101011000000101000111100011001001010100101011011010010101222211222112211111121122212121211122111121112212211112222212212122211122111111111111111", "positions_angstrom": [[9.893, 5.952, 11.237], [9.119, 5.258, 9.966], [4.206, 10.219, 9.83], [1.648, 9.165, 5.669], [3.771, 7.743, 5.291], [7.476, 1.032, 5.932], [2.819, 2.224, 12.308], [8.667, 5.42, 8.345], [9.113, 6.163, 14.212], [1.538, 1.212, 12.26], [3.684, 1.918, 13.618], [5.131, 8.196, 6.078], [10.155, 9.782, 12.475], [7.151, 5.95, 8.225], [3.136, 3.356, 7.234], [6.138, 6.635, 11.249], [9.757, 3.975, 6.322], [9.493, 5.372, 12.761], [4.71, 3.02, 7.206], [3.799, 2.223, 11.01], [1.979, 4.211, 9.473], [0.182, 9.459, 6.285], [2.316, 7.725, 5.987], [6.136, 0.165, 7.954], [9.752, 8.157, 5.947], [8.655, 4.036, 7.511], [6.038, 0.501, 6.394], [2.136, 9.39, 11.36], [9.465, 2.635, 5.517], [2.214, 4.778, 10.961], [4.958, 1.707, 6.268], [1.26, 6.576, 5.568], [10.224, 6.617, 6.132], [3.623, 9.059, 10.804], [9.181, 1.724, 16.184], [5.233, 2.568, 10.331], [9.763, 5.746, 15.648], [5.891, 5.716, 7.236], [1.317, 1.88, 8.536], [0.708, 3.971, 7.04], [5.806, 10.423, 9.503], [5.224, 5.326, 11.67], [0.189, 0.71, 8.694], [9.818, 6.382, 7.704], [7.53, 8.697, 12.436], [0.458, 9.828, 7.86], [9.933, 0.17, 5.569], [6.208, 1.249, 10.431], [9.016, 1.282, 6.285], [2.098, 3.705, 12.205], [6.062, 6.858, 6.062], [0.075, 0.342, 10.245], [9.345, 1.273, 7.906], [4.539, 5.926, 8.127], [3.533, 7.7, 9.936], [2.402, 7.455, 7.597], [9.523, 7.533, 11.228], [9.585, 5.311, 5.394], [0.875, 10.404, 11.58], [3.702, 5.394, 11.086], [4.741, 8.423, 7.648], [4.474, 3.813, 15.436], [9.167, 8.49, 12.487], [5.104, 2.772, 8.75], [6.276, 8.257, 11.453], [5.697, 9.625, 5.571], [1.774, 3.389, 8.105], [1.012, 5.838, 11.179], [5.662, 4.224, 6.636], [9.53, 7.733, 13.887], [3.788, 7.325, 8.404], [6.558, 9.086, 10.072], [4.268, 4.506, 23.269], [7.768, 9.758, 23.288], [6.018, 1.841, 22.173], [7.768, 0.726, 21.895], [2.474, 4.629, 19.931], [6.844, 4.507, 16.706], [6.02, 8.464, 23.657], [4.269, 3.253, 21.685], [7.772, 8.507, 21.702], [2.416, 9.84, 19.429], [6.142, 4.677, 19.486], [6.016, 5.653, 23.702], [6.015, 0.407, 23.709], [4.134, 4.898, 18.017], [2.761, 1.299, 16.198], [0.796, 3.432, 19.499], [4.272, 8.743, 19.534], [7.401, 2.668, 16.034], [5.431, 6.51, 15.919], [4.268, 0.725, 21.887], [9.766, 6.076, 17.723], [2.528, 6.023, 18.479], [4.268, 9.76, 23.284], [0.768, 0.727, 21.888], [0.768, 4.507, 23.275], [7.732, 3.53, 19.688], [4.271, 8.505, 21.701], [0.783, 8.554, 19.594], [7.767, 4.505, 23.273], [4.361, 10.124, 17.874], [2.518, 0.41, 23.705], [10.231, 9.892, 18.657], [5.878, 9.942, 19.894], [2.519, 2.138, 19.967], [2.52, 7.096, 22.182], [9.515, 3.214, 23.648], [2.53, 7.338, 20.055], [4.058, 7.426, 17.948], [4.307, 3.567, 19.606], [2.691, 0.975, 18.238], [9.521, 8.466, 23.658], [5.842, 6.099, 17.938], [6.003, 2.158, 20.081], [7.866, 6.909, 17.74], [7.769, 5.981, 21.889], [9.518, 1.844, 22.177], [9.499, 2.123, 19.96], [9.52, 7.097, 22.183], [2.52, 5.654, 23.702], [4.345, 2.176, 18.155], [0.888, 7.314, 17.92], [7.574, 2.272, 18.128], [5.881, 1.355, 16.063], [2.52, 3.214, 23.64], [0.764, 3.254, 21.691], [9.519, 0.409, 23.709], [2.518, 1.843, 22.171], [7.768, 3.254, 21.688], [9.353, 4.593, 19.089], [9.518, 5.654, 23.703], [0.77, 5.978, 21.889], [0.806, 1.954, 18.052], [0.769, 8.504, 21.701], [9.373, 1.06, 18.122], [0.768, 9.76, 23.284], [6.019, 7.096, 22.181], [6.017, 3.212, 23.642], [5.967, 0.804, 18.459], [5.868, 7.287, 19.787], [7.177, 3.48, 14.276], [4.27, 5.979, 21.884], [2.518, 8.466, 23.655], [5.107, 5.277, 13.269], [4.782, 8.778, 11.96], [5.867, 3.911, 11.055], [4.221, 2.072, 15.406], [7.311, 8.648, 15.664], [7.517, 6.186, 14.329], [2.875, 5.486, 14.523], [7.706, 10.238, 17.959], [8.303, 2.77, 12.227], [6.107, 5.113, 14.927], [3.848, 8.71, 15.797], [9.615, 7.343, 19.946], [0.743, 2.92, 15.476], [1.002, 4.755, 17.841], [7.758, 8.563, 19.437]]}, "structure_after_r2SCAN": {"cell_angstrom": [10.5, 10.5, 29.0], "elements": "Si O O O O O Si Si Si O O Si O O O O Si O Si O O Si Si O O O Si O O Si O O Si Si O Si O Si O O Si Si Si O O O O O Si O O O O O O O O O Si O O O Si O Si O Si O O O Si O Hf Hf Hf O O O O O O O O O O O O Hf Hf Hf O O Hf Hf Hf O Hf Hf O Hf Hf O O O O O Hf O O O Hf Hf O Hf O O O Hf O Hf O O O O O O O O Hf O O O O O O Hf Hf Hf O Hf O O O O O O O Ti Tl O Tl O Tl Ti Tl O Tl O Tl", "tags": "111000101110100101011000000101000111100011001001010100101011011010010101222211222112211111121122212121211122111121112212211112222212212122211122111111111111111", "positions_angstrom": [[9.867, 5.981, 11.208], [9.114, 5.262, 9.935], [4.159, 10.244, 9.785], [1.648, 9.165, 5.669], [3.771, 7.743, 5.291], [7.476, 1.032, 5.932], [2.743, 2.228, 12.242], [8.667, 5.42, 8.345], [8.925, 6.141, 14.112], [1.404, 1.299, 12.104], [3.518, 1.765, 13.528], [5.131, 8.196, 6.078], [10.118, 9.777, 12.469], [7.151, 5.95, 8.225], [3.136, 3.356, 7.234], [6.073, 6.646, 11.19], [9.757, 3.975, 6.322], [9.403, 5.371, 12.67], [4.71, 3.02, 7.206], [3.75, 2.239, 10.951], [1.876, 4.238, 9.442], [0.182, 9.459, 6.285], [2.316, 7.725, 5.987], [6.136, 0.165, 7.954], [9.752, 8.157, 5.947], [8.655, 4.036, 7.511], [6.038, 0.501, 6.394], [2.102, 9.432, 11.356], [9.465, 2.635, 5.517], [2.178, 4.811, 10.917], [4.958, 1.707, 6.268], [1.26, 6.576, 5.568], [10.224, 6.617, 6.132], [3.58, 9.1, 10.788], [8.937, 1.748, 15.785], [5.204, 2.573, 10.336], [9.511, 5.648, 15.505], [5.891, 5.716, 7.236], [1.317, 1.88, 8.536], [0.708, 3.971, 7.04], [5.766, 10.433, 9.499], [5.139, 5.333, 11.57], [0.189, 0.71, 8.694], [9.818, 6.382, 7.704], [7.484, 8.738, 12.345], [0.458, 9.828, 7.86], [9.933, 0.17, 5.569], [6.171, 1.244, 10.43], [9.016, 1.282, 6.285], [2.092, 3.74, 12.142], [6.062, 6.858, 6.062], [-0.002, 0.278, 10.206], [9.345, 1.273, 7.906], [4.539, 5.926, 8.127], [3.494, 7.746, 9.911], [2.402, 7.455, 7.597], [9.491, 7.559, 11.175], [9.585, 5.311, 5.394], [0.809, 10.416, 11.56], [3.67, 5.402, 10.864], [4.741, 8.423, 7.648], [4.022, 3.723, 15.23], [9.112, 8.493, 12.451], [5.104, 2.772, 8.75], [6.224, 8.26, 11.406], [5.697, 9.625, 5.571], [1.774, 3.389, 8.105], [0.986, 5.879, 11.152], [5.662, 4.224, 6.636], [9.395, 7.705, 13.83], [3.788, 7.325, 8.404], [6.496, 9.072, 10.011], [3.885, 4.27, 22.885], [7.385, 9.522, 22.903], [5.635, 1.605, 21.788], [7.385, 0.49, 21.51], [2.132, 4.444, 19.578], [6.534, 4.302, 16.367], [5.637, 8.228, 23.272], [3.886, 3.016, 21.3], [7.389, 8.271, 21.318], [2.174, 9.674, 19.339], [5.764, 4.481, 19.162], [5.633, 5.417, 23.317], [5.632, 0.171, 23.324], [3.797, 4.776, 17.705], [2.236, 1.041, 15.878], [0.4, 3.35, 19.16], [3.981, 8.588, 19.179], [7.077, 2.474, 15.66], [5.176, 6.395, 15.666], [3.885, 0.489, 21.503], [9.416, 6.024, 17.645], [2.192, 5.909, 18.136], [3.885, 9.524, 22.9], [0.385, 0.49, 21.504], [0.385, 4.271, 22.89], [7.349, 3.336, 19.314], [3.887, 8.269, 21.316], [0.489, 8.465, 19.158], [7.384, 4.269, 22.888], [3.877, 9.994, 17.491], [2.135, 0.174, 23.321], [10.598, 10.017, 17.784], [5.56, 9.798, 19.363], [2.121, 1.929, 19.603], [2.137, 6.859, 21.797], [9.132, 2.978, 23.263], [2.125, 7.168, 19.701], [3.718, 7.31, 17.597], [3.908, 3.358, 19.185], [2.078, 0.708, 17.938], [9.138, 8.23, 23.273], [5.523, 6.018, 17.738], [5.582, 1.95, 19.652], [7.49, 6.662, 17.486], [7.386, 5.745, 21.505], [9.134, 1.608, 21.792], [9.113, 1.84, 19.566], [9.137, 6.861, 21.798], [2.137, 5.418, 23.318], [3.839, 2.037, 17.656], [0.643, 7.29, 17.506], [7.219, 2.184, 17.733], [5.475, 1.246, 15.708], [2.136, 2.978, 23.256], [0.38, 3.017, 21.306], [9.136, 0.173, 23.325], [2.135, 1.607, 21.786], [7.385, 3.018, 21.303], [9.0, 4.375, 18.844], [9.135, 5.418, 23.318], [0.387, 5.742, 21.504], [0.428, 2.079, 17.629], [0.386, 8.268, 21.316], [9.08, 0.903, 17.643], [0.385, 9.524, 22.899], [5.636, 6.86, 21.796], [5.634, 2.976, 23.257], [5.57, 0.666, 17.946], [5.454, 7.098, 19.526], [6.932, 3.382, 13.934], [3.886, 5.743, 21.499], [2.135, 8.23, 23.27], [4.853, 5.258, 13.126], [4.747, 8.813, 11.923], [5.841, 3.934, 10.992], [3.777, 2.0, 15.405], [6.759, 8.606, 15.379], [7.321, 6.149, 14.077], [2.686, 5.546, 14.548], [7.348, 10.364, 17.174], [8.342, 2.783, 12.148], [5.942, 5.064, 14.721], [3.148, 8.863, 15.456], [9.566, 6.946, 19.52], [0.486, 3.007, 15.252], [0.617, 4.719, 17.58], [7.727, 8.742, 19.089]]}, "run_times": ["melt and quench of 2 cells with the learned potential PET-MAD, 64 runs (159 atoms): 1,997 to 5,311 s each on 4 vCPUs (AMD EPYC, Intel Xeon).", "r²SCAN relaxation, 125 runs (159 atoms): 112 to 1,273 s each on 16 vCPUs (AMD EPYC, Intel Xeon).", "HSE06 single point, 4 runs (159 atoms): 459 to 720 s each on 16 vCPUs (AMD EPYC)."]}